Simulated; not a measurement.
{"formula": "SnNb2O6", "space_group": "R3", "property": "Seebeck coefficient against doping and temperature", "of": {"carriers": "holes"}, "method": {"name": "Boltzmann equation at a constant relaxation time, on r²SCAN's bands with spin–orbit coupling", "program": "The DFT code and BoltzTraP2 26.3.1", "known_error": "In our only tests with gaps over 1 eV in r²SCAN, on three oxides and TiCoSb, whose gaps reach 2.2 eV, it fell short of all 14 measured coefficients, typically by a third."}, "notes": ["BoltzTraP2 interpolated the bands from 57 k-points that symmetry leaves distinct, and misses further points near the edges by about 1 meV.", "Each mass is that of one parabolic band with as many holes and the same conductivity or Seebeck coefficient.", "While one sign of carrier conducts, the coefficient depends on how the relaxation time changes with energy, and not on its length. The second set of values has scattering in proportion to the density of states, which in doped crystals missed measurements by more, nearly always falling short, and sometimes had the wrong sign.", "The highest power factor is sought among the dopings of 10¹⁷ to 10²¹ per cm³ that give the coefficient the carriers' own sign, and leave the Fermi level within 0.5 eV of the gap.", "Doping only moves the Fermi level in the static crystal's bands, which is crude at 10²¹ per cm³. Phonon drag and polarons are left out, and whether the crystal can be so doped or so heated isn't calculated.", "The remaining notes are on the crystal's structure and ground state.", "The gap in r²SCAN is typically 20 to 30% too narrow, by our tests."], "caution": "Some of these results are doubtful; see the notes after them.", "values": {"net_doping_per_cm3": [1e+18, 1e+19, 1e+20, 1e+21], "seebeck_coefficient_microvolt_per_K": {"300 K": [746, 548, 348, 138], "600 K": [756, 557, 358, 146], "900 K": [761, 562, 362, 152]}, "seebeck_coefficient_with_scattering_by_density_of_states_microvolt_per_K": {"300 K": [770, 571, 372, 160], "600 K": [772, 574, 374, 162], "900 K": [774, 575, 376, 165]}, "seebeck_coefficient_by_axis_microvolt_per_K": {"a": {"300 K": [741, 543, 344, 141], "600 K": [766, 567, 368, 160], "900 K": [776, 578, 379, 172]}, "c": {"300 K": [746, 548, 348, 138], "600 K": [756, 557, 357, 145], "900 K": [760, 561, 362, 151]}}, "conductivity_over_relaxation_time_1e18_per_ohm_m_s": {"300 K": [0.0085, 0.085, 0.85, 8.2], "600 K": [0.0069, 0.069, 0.69, 6.3], "900 K": [0.0056, 0.056, 0.55, 4.9]}, "conductivity_over_relaxation_time_by_axis_1e18_per_ohm_m_s": {"a": {"300 K": [0.00059, 0.0059, 0.058, 0.54], "600 K": [0.00049, 0.0049, 0.049, 0.46], "900 K": [0.00042, 0.0042, 0.041, 0.38]}, "c": {"300 K": [0.024, 0.24, 2.4, 23], "600 K": [0.02, 0.2, 2.0, 18], "900 K": [0.016, 0.16, 1.6, 14]}}, "fermi_level_below_the_valence_band_top_eV": {"300 K": [-0.18, -0.12, -0.06, 0.01], "600 K": [-0.39, -0.27, -0.15, -0.01], "900 K": [-0.6, -0.42, -0.24, -0.05]}, "conductivity_mass_in_electron_masses": {"300 K": [3.3, 3.3, 3.3, 3.4], "600 K": [4.1, 4.1, 4.1, 4.4], "900 K": [5.1, 5.1, 5.1, 5.7]}, "seebeck_mass_in_electron_masses": {"300 K": [7.1, 7.1, 6.9, 5.4], "600 K": [3.8, 3.8, 3.7, 2.9], "900 K": [2.6, 2.6, 2.6, 2.1]}, "highest_power_factor_over_relaxation_time_1e10_W_per_m_K2_s": {"300 K": 18, "600 K": 15, "900 K": 13}, "doping_at_that_power_factor_per_cm3": {"300 K": 6e+20, "600 K": 6e+20, "900 K": 6e+20}, "seebeck_coefficient_at_that_power_factor_microvolt_per_K": {"300 K": 193, "600 K": 202, "900 K": 204}, "gap_of_these_bands_eV": 2.51}, "structure": {"cell": {"a": 10.56, "c": 11.664}, "sites": [["Sn", "3a", 0, 0, 0], ["Sn", "3a", 0, 0, 0.2713], ["Sn", "3a", 0, 0, 0.6055], ["Nb", "9b", 0.0043, 0.6559, 0.8281], ["Nb", "9b", 0.0184, 0.3386, 0.1247], ["O", "9b", 0.021, 0.5101, 0.4444], ["O", "9b", 0.0517, 0.3803, 0.9737], ["O", "9b", 0.0519, 0.676, 0.9789], ["O", "9b", 0.0891, 0.1781, 0.1266], ["O", "9b", 0.1793, 0.3599, 0.5034], ["O", "9b", 0.1987, 0.0998, 0.5029]], "relaxed_in": "r²SCAN", "starting_structure": "a guess, made by putting other elements into another crystal's structure, and relaxing or resizing it with learned potentials"}, "ground_state": {"method": "r²SCAN", "program": "dft", "energy_above_hull_meV_per_atom": 29, "magnetic_order": "none"}, "notes_on_the_results": {"notes": ["The bands have a gap of 2.51 eV, against a gap of 2.52 eV without spin–orbit coupling.", "Within 0.3 eV of their top, the valence bands have maxima at the zone-boundary point k = (0, 1, 0.5) (one valley) and at Γ (one valley, 0.24 eV lower). Here k is in the reciprocal axes of the conventional cell. Valleys with a barrier of under 15 meV between them count as one.", "The values without an axis are for grains of all orientations side by side. It can conduct under 5% as well in the plane of a and b as it does at best, so the coefficient there is of little use.", "The remaining notes are on the crystal's structure and ground state.", "The crystal lies 29 meV per atom above another structure of this formula, a measured one (COD 9004194) in space group C2/c."]}, "run_times": {"this_property": ["r²SCAN+SOC single point with band energies, 2 runs (27 atoms, 32 k-points): 41 s (bands at 23 k-points) and 2.3 min (bands at 66 k-points) on 16 vCPUs.", "BoltzTraP2, band interpolation and Boltzmann transport (27 atoms, 30 bands, 57 irreducible k-points): 6 s on 4 vCPUs (AMD EPYC).", "BoltzTraP2, band interpolation and search for valleys (27 atoms, 30 bands, 57 irreducible k-points): 2 s on 4 vCPUs (AMD EPYC).", "Together these used 48 vCPU-minutes."]}}